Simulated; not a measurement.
{"formula": "CsK2Te2", "space_group": "P2_1/m", "property": "relaxed structure and formation energy", "method": {"name": "r²SCAN+rVV10", "program": "dft"}, "notes": ["A learned potential took the relaxation's first steps, and DFT finished it. No distortion of lower symmetry was looked for, except any that an order of spins or orbitals brings, so the crystal may be unstable against one.", "The values with spin–orbit coupling rest on a further run, with no atom moved. All the others leave it out.", "The hull is built from a list of measured and predicted phases of these elements, in the same method. Most of those were relaxed by a learned potential and then loosely by DFT, which in a few left the potential's cell as it was.", "A label such as K1 counts that element's sites, in the structure's order.", "The formation energy is relative to bcc Cs, bcc K and trigonal Te.", "Our list of phases has no other structure of this formula, so none was compared."], "caution": "Some of these results are doubtful; see the notes after them.", "structure": {"cell": {"a": 5.715, "b": 5.781, "c": 14.019, "beta": 97.33}, "sites": [["Cs", "2e", 0.1811, 0.25, 0.2701], ["K", "2e", 0.3736, 0.25, 0.8802], ["K", "2e", 0.7496, 0.25, 0.4991], ["Te", "2e", 0.2932, 0.25, 0.6386], ["Te", "2e", 0.9236, 0.25, 0.0078]], "relaxed_in": "r²SCAN+rVV10", "before_relaxation": {"source": "a calculated one from the Alexandria database", "space_group": "P2_1/m", "cell": {"a": 5.803, "b": 5.858, "c": 14.323, "beta": 98.28}, "sites": [["Cs", "2e", 0.1766, 0.25, 0.2692], ["K", "2e", 0.3722, 0.25, 0.8806], ["K", "2e", 0.7508, 0.25, 0.4996], ["Te", "2e", 0.3, 0.25, 0.6392], ["Te", "2e", 0.9261, 0.25, 0.0086]]}}, "values": {"formation_energy_eV_per_atom": -1.097, "energy_above_hull_meV_per_atom": 79, "cohesive_energy_eV_per_atom": 2.62, "band_gap_eV": 0.0, "states_at_fermi_level_per_eV_per_atom": 0.05, "unenhanced_sommerfeld_coefficient_mJ_per_K2_per_mol_of_atoms": 0.12, "density_g_per_cm3": 3.37, "volume_Å3_per_atom": 45.93, "magnetic_order": "none", "formation_energy_with_spin_orbit_eV_per_atom": -1.092, "band_gap_with_spin_orbit_eV": 0.0, "states_at_fermi_level_with_spin_orbit_per_eV_per_atom": 0.05, "dimensions_of_bonding": 3, "is_polar": false, "nearest_neighbours_Å": {"Te–Te": 3.04, "K–Te": 3.32, "Cs–Te": 3.78}, "neighbours": {"Cs": "5 Te (1 at 3.78, 2 at 4.25 and 2 at 4.27 Å) and 4 K (1 at 4.27, 1 at 4.29 and 2 at 4.32 Å) [2 more Te at 4.83 Å]", "K1": "5 Te at 3.32 to 3.79 Å", "K2": "4 Te (2 at 3.45 and 2 at 3.47 Å) [KTe₄ tetrahedron]", "Te1": "5 K (1 at 3.36, 2 at 3.45 and 2 at 3.47 Å) and 4 Cs (2 at 4.25 and 2 at 4.27 Å)", "Te2": "2 Te at 3.04 Å, 4 K (1 at 3.32, 1 at 3.41 and 2 at 3.79 Å) and 1 Cs at 3.78 Å"}, "lowest_mixture_of_other_formulas": [{"formula": "K5Te3", "space_group": "I4/m", "share_of_atoms": 0.533, "formation_energy_eV_per_atom": -1.177, "structure_is_from": "the Materials Project"}, {"formula": "Cs2Te2", "space_group": "Pbam", "share_of_atoms": 0.267, "formation_energy_eV_per_atom": -1.103, "structure_is_from": "the Materials Project"}, {"formula": "CsKTe", "space_group": "Pnma", "share_of_atoms": 0.2, "formation_energy_eV_per_atom": -1.27, "structure_is_from": "OQMD"}], "energy_above_that_mixture_meV_per_atom": 79}, "notes_on_the_results": {"notes": ["The states at the Fermi level are averaged over about 0.1 eV. Its bands overlap so little that this average may be what gives it most of them, so they and the Sommerfeld coefficient are only rough.", "Weak moments appear on a coarse mesh of k-points, but not on the finest.", "It has no gap, as the valence and conduction bands overlap, by at least 0.09 eV.", "With spin–orbit coupling it has no gap, as the valence and conduction bands overlap by at least 0.09 eV. Without it there is none, as they overlap by at least 0.09 eV. The two overlaps come from different k-points, so a change in them needn't all be the coupling's.", "Its bands, in r²SCAN+rVV10, touch or overlap only slightly, and that functional can close a real gap."], "on_the_method": {"known_error": "On compounds with a large volume per atom in our tests, it missed measured formation enthalpies by 0.06 eV per atom and volumes by 1.7% on average. Its competing phases and elements may have used any of our builds. Put on one zero, their energies agreed within 0.13 meV per atom in nine of ten, but about one magnetic run in fifty ended in another state."}}, "run_times": {"relaxation_and_ground_state": ["The learned potential PET-MAD, first guess at the structure, which DFT may not use (10 atoms): 14 s on 4 vCPUs (Intel Xeon).", "r²SCAN+rVV10 single point, 4 runs (10 atoms): from 13 s (72 k-points, light settings) to 44 s (72 k-points, spin-polarised, light settings) on 4 vCPUs (Intel Xeon), summing to 2.0 min.", "r²SCAN+rVV10 relaxation, 3 runs (10 atoms, spin-polarised): from 5 s (210 k-points, 2 steps) to 8 s (80 k-points, 10 steps) on one H100 GPU, summing to 17 s.", "r²SCAN+rVV10 relaxation (10 atoms, 210 k-points, 2 steps): 14 s on 16 vCPUs (Intel Xeon).", "r²SCAN+rVV10 single point with band energies, 3 runs (10 atoms, 96 k-points): from 3 s (bands at 10 k-points) to 3 s (bands at 164 k-points) on one H100 GPU, summing to 9 s.", "r²SCAN+rVV10 single point with density of states (10 atoms, 50 k-points, 400-point k-mesh for the density of states): 10 s on 16 vCPUs (Intel Xeon).", "r²SCAN+rVV10+SOC single point with density of states (10 atoms, 50 k-points, 400-point k-mesh for the density of states): 5 s on one H100 GPU.", "r²SCAN+rVV10+SOC single point with band energies (10 atoms, 50 k-points, bands at 12 k-points): 3 s on one H100 GPU.", "Together these used 16 vCPU-minutes and 33 s of an H100."]}}